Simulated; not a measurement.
{"formula": "Ca5SeS4", "space_group": "C2/m", "property": "Seebeck coefficient against doping and temperature", "of": {"carriers": "holes"}, "method": {"name": "Boltzmann equation at a constant relaxation time, on HSE06's bands with spin–orbit coupling, as our own script fitted them to its levels and r²SCAN's", "program": "The DFT code and BoltzTraP2 26.3.1", "known_error": "In our only tests with gaps over 1 eV in r²SCAN, on three oxides and TiCoSb, whose gaps reach 2.2 eV, it fell short of all 14 measured coefficients, typically by a third. Our checks add no k-points between the lines that a note describes, so a value can occasionally be off by several times what they show, above all where many bands cross near an edge, as in a supercell."}, "notes": ["Each mass is that of one parabolic band with as many holes and the same conductivity or Seebeck coefficient.", "The values without an axis are for grains of all orientations side by side. In so low a symmetry the axes are the conductivity's principal ones, which are found anew at each doping and temperature.", "While one sign of carrier conducts, the coefficient depends on how the relaxation time changes with energy, and not on its length. The second set of values has scattering in proportion to the density of states, which in doped crystals missed measurements by more, nearly always falling short, and sometimes had the wrong sign.", "The highest power factor is sought among the dopings of 10¹⁷ to 10²¹ per cm³ that give the coefficient the carriers' own sign, and leave the Fermi level within 0.5 eV of the gap.", "Doping only moves the Fermi level in the static crystal's bands, which is crude at 10²¹ per cm³. Phonon drag and polarons are left out, and whether the crystal can be so doped or so heated isn't calculated.", "The remaining notes are on the crystal's structure and ground state.", "The gap in r²SCAN is typically 20 to 30% too narrow, by our tests."], "values": {"net_doping_per_cm3": [1e+18, 1e+19, 1e+20, 1e+21], "seebeck_coefficient_microvolt_per_K": {"300 K": [462, 273, 127, 47], "600 K": [592, 395, 215, 89], "900 K": [665, 467, 277, 122]}, "seebeck_coefficient_with_scattering_by_density_of_states_microvolt_per_K": {"300 K": [380, 190, 59, 16], "600 K": [494, 299, 127, 33], "900 K": [566, 369, 184, 55]}, "seebeck_coefficient_by_axis_microvolt_per_K": {"best conducting": {"300 K": [449, 259, 116, 49], "600 K": [581, 386, 210, 92], "900 K": [662, 465, 277, 127]}, "second": {"300 K": [474, 285, 134, 49], "600 K": [601, 405, 222, 89], "900 K": [670, 473, 281, 120]}, "third": {"300 K": [480, 291, 137, 42], "600 K": [600, 403, 217, 82], "900 K": [664, 466, 274, 114]}}, "conductivity_over_relaxation_time_1e18_per_ohm_m_s": {"300 K": [0.038, 0.37, 3.2, 23], "600 K": [0.031, 0.31, 2.9, 23], "900 K": [0.027, 0.27, 2.6, 21]}, "conductivity_over_relaxation_time_by_axis_1e18_per_ohm_m_s": {"best conducting": {"300 K": [0.059, 0.57, 4.4, 31], "600 K": [0.044, 0.43, 3.9, 30], "900 K": [0.037, 0.36, 3.5, 29]}, "second": {"300 K": [0.03, 0.3, 2.8, 22], "600 K": [0.027, 0.27, 2.6, 21], "900 K": [0.024, 0.24, 2.3, 20]}, "third": {"300 K": [0.025, 0.24, 2.4, 17], "600 K": [0.023, 0.23, 2.2, 16], "900 K": [0.02, 0.2, 1.9, 15]}}, "fermi_level_below_the_valence_band_top_eV": {"300 K": [-0.07, -0.01, 0.08, 0.28], "600 K": [-0.21, -0.09, 0.04, 0.26], "900 K": [-0.39, -0.21, -0.02, 0.24]}, "conductivity_mass_in_electron_masses": {"300 K": [0.74, 0.76, 0.87, 1.2], "600 K": [0.91, 0.91, 0.97, 1.2], "900 K": [1.0, 1.1, 1.1, 1.3]}, "seebeck_mass_in_electron_masses": {"300 K": [0.79, 0.82, 1.0, 1.6], "600 K": [1.1, 1.1, 1.2, 1.6], "900 K": [1.3, 1.3, 1.3, 1.5]}, "highest_power_factor_over_relaxation_time_1e10_W_per_m_K2_s": {"300 K": 5.4, "600 K": 18, "900 K": 32}, "doping_at_that_power_factor_per_cm3": {"300 K": 2e+20, "600 K": 7e+20, "900 K": 8e+20}, "seebeck_coefficient_at_that_power_factor_microvolt_per_K": {"300 K": 100, "600 K": 101, "900 K": 135}, "gap_of_these_bands_eV": 3.17}, "structure": {"cell": {"a": 13.471, "b": 4.06, "c": 9.952, "beta": 119.5}, "sites": [["Ca", "2a", 0, 0, 0], ["Ca", "4i", 0.2022, 0, 0.805], ["Ca", "4i", 0.3968, 0, 0.6038], ["Se", "2c", 0, 0, 0.5], ["S", "4i", 0.2004, 0, 0.298], ["S", "4i", 0.4006, 0, 0.0993]], "relaxed_in": "r²SCAN", "starting_structure": "a calculated one from the Alexandria database"}, "ground_state": {"method": "r²SCAN", "program": "dft", "energy_above_hull_meV_per_atom": 6, "magnetic_order": "none"}, "notes_on_the_results": {"notes": ["The bands are r²SCAN's, corrected by a fit to HSE06's own levels at 42 k-points. Near the edges the fit misses a point that is left out of it by about 1 meV, on average.", "The bands have a gap of 3.17 eV, against a gap of 2.61 eV in r²SCAN with spin–orbit coupling.", "Within 0.3 eV of their top, the valence bands have maxima at Γ (one valley), at Γ (one valley, 0.07 eV lower) and at Γ (one valley, 0.25 eV lower).", "The sums count the calculated bands' states within 1.2 eV of the band edges, with BoltzTraP2's limit on the Fermi function's argument (fd._FD_XMAX) set to 60. For the second set, our script finds the mean squared velocity at each energy in bins of 0.005 meV, on up to eight randomly shifted k-meshes.", "BoltzTraP2 interpolated the bands from 1,075 k-points that symmetry leaves distinct, and misses further points near the edges by about 1 meV. The crystal's lattice planes lie up to 8.7 Å apart, so each k-point near a band edge was put on a line of 12 across the zone, at right angles to those planes. As a check, the sums were repeated with lines of half as many, and with a Fourier series that is smoother from one line to the next, each time with other random shifts. That changes the given tables of Seebeck coefficients and conductivities by 2% or less, with a coefficient's size taken as at least 86 μV/K and at most 500."]}, "run_times": {"this_property": ["r²SCAN+SOC single point with band energies, 6 runs (10 atoms, 48 k-points): from 14 s (bands at 53 k-points) to 41 s (bands at 105 k-points) on 16 vCPUs, summing to 3.1 min.", "Gaussian-process model of a hybrid's correction to the bands, 3 runs: 1 to 2 s each on 4 vCPUs (AMD EPYC), summing to 4 s.", "HSE06+SOC single point with band energies, 2 runs (10 atoms, 24 k-points, light settings): 2.2 min (bands at 18 k-points) and 2.8 min (bands at 13 k-points) on 16 vCPUs (Intel Xeon).", "r²SCAN+SOC single point with band energies, 5 runs (10 atoms, 48 k-points): from 55 s (bands at 138 k-points) to 82 s (bands at 139 k-points) on 16 vCPUs (Intel Xeon), summing to 5.3 min.", "BoltzTraP2, band interpolation and Boltzmann transport, 3 runs (10 atoms, 9 bands): from 16 s to 20 s (both of those: 1,075 irreducible k-points) on 4 vCPUs (AMD EPYC), summing to 54 s.", "BoltzTraP2, band interpolation and search for valleys (10 atoms, 9 bands, 387 irreducible k-points): 5 s on 4 vCPUs (AMD EPYC).", "Together these used 3.7 vCPU-hours."]}}